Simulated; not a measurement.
{"formula": "K2EuGeSe5", "space_group": "P2_1/c", "property": "a calculation that gave no result", "of": "relaxed structure and ground state", "method": {"name": "r²SCAN", "program": "ABINIT 10.8.3", "in_general": "The crystal is relaxed with density functional theory in ABINIT, a plane-wave PAW code, using r²SCAN, a meta-GGA functional, with spin. DFT starts from a learned potential's guess (PET-MAD or PET-OMat) where that lies near the starting structure, and from the starting structure too where the guess goes far. A few collinear magnetic orders are tried wherever a moment survives, and the relaxation keeps the starting symmetry unless such an order lowers it. All this is at 0 K, for perfectly ordered crystals, without zero-point energy, spin–orbit coupling, a Hubbard U or long-range dispersion forces. ABINIT's PAW files are the JTH set, which was made with PBE."}, "notes": ["Its times may leave out other runs that it had begun."], "structure": {"relaxed_in": null, "starting_structure": "a measured one from the Crystallography Open Database", "before_relaxation": {"space_group": "P2_1/c", "cell": {"a": 11.806, "b": 9.963, "c": 8.946, "beta": 91.19}, "sites": [["K", "4e", 0.0559, 0.1995, 0.0395], ["K", "4e", 0.1978, 0.5559, 0.8743], ["Eu", "4e", 0.4837, 0.2306, 0.1053], ["Ge", "4e", 0.253, 0.0207, 0.7908], ["Se", "4e", 0.0697, 0.5143, 0.1945], ["Se", "4e", 0.2468, 0.6306, 0.5004], ["Se", "4e", 0.2878, 0.2446, 0.8572], ["Se", "4e", 0.4037, 0.5381, 0.1352], ["Se", "4e", 0.4079, 0.566, 0.6589]]}}, "notes_on_the_results": {"notes": ["It was stopped before it finished."]}, "run_times": {"this_calculation": ["The learned potential PET-OMat, first guess at the structure, which DFT may not use (36 atoms): 11 s on 4 vCPUs (Intel Xeon).", "ABINIT, r²SCAN single point, 2 runs (36 atoms, 4 k-points, spin-polarised, light settings): 3.0 to 5.1 h each on 16 vCPUs.", "The learned potential PET-OMat, finite-difference Hessian to precondition DFT's relaxation, 2 runs (36 atoms): 12 to 17 s each on 4 vCPUs.", "ABINIT, r²SCAN relaxation, unfinished, 2 runs (36 atoms, spin-polarised): 8.0 h (12 k-points) and 8.0 h (4 k-points) on 16 vCPUs.", "Together these used 386 vCPU-hours."]}}